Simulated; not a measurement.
{"formula": "YFeSi", "space_group": "Pnma", "property": "magnetocrystalline anisotropy and orbital moments", "method": {"name": "r²SCAN with spin–orbit coupling, in the projected form, by second variation, summed by tetrahedra, without the spins' canting", "program": "dft", "known_error": "On 20 ferromagnetic metals in our tests, given their measured structures and orders, it had the measured easy direction for 16 and the anisotropy constant within a factor of two for 10, but another order can reverse its sign. r²SCAN has no unique form for spins that can tilt. On 60 random magnets with small cells, in the DFT code but with smearing, older PAW data and coarser k-meshes, the spin–orbit part in its multicollinear form, which we trust less, differed from the projected form's by a median of 21%, and had the other sign for 6."}, "notes": ["These values belong to the calculated collinear order, which may well not be the real one, and another order would have others.", "In the calculated order, spins are opposed in all of the Fe–Fe pairs at 3.05 Å and in none at 4.06 Å. The real crystal's pattern can be another.", "The anisotropy is for 0 K, and includes the dipolar energy. We haven't tested the orbital moments against measurements.", "The remaining notes are on the crystal's structure and ground state.", "r²SCAN puts the magnetic metals Cr, Fe and Co too low in energy beside many of their compounds, so one that has been made can seem unstable, most of all where that element is among its competing phases.", "r²SCAN can give a metal moments that are too large, or that the real one lacks, and can choose the wrong order."], "caution": "Some of these results are doubtful; see the notes after them.", "values": {"anisotropy_constant_MJ_per_m3": 0.056, "anisotropy_energy_meV_per_magnetic_atom": 0.019, "easy_axis": "b", "hard_axis": "c", "direction_is_clear_of_the_k_point_error": false, "orbital_moments_μB": {"spins along b": {"Y": -0.003, "Fe": 0.061}, "spins along a": {"Y": -0.003, "Fe": 0.062}}}, "structure": {"cell": {"a": 6.887, "b": 4.059, "c": 7.73}, "sites": [["Y", "4c", -0.01, 0.25, 0.186], ["Fe", "4c", 0.3508, 0.25, 0.9366], ["Si", "4c", 0.2069, 0.25, 0.6059]], "relaxed_in": "r²SCAN", "starting_structure": "a calculated one from the Open Quantum Materials Database"}, "ground_state": {"method": "r²SCAN", "program": "dft", "energy_above_hull_meV_per_atom": 79, "magnetic_order": "antiferromagnetic"}, "notes_on_the_results": {"notes": ["Spin–orbit coupling is added to the collinear state by second variation. In r²SCAN the spin moments within atomic spheres are Y ±0.08, Fe ±2.63 μB.", "The easiest direction comes out as b. Spins along a cost 0.0188 meV per magnetic atom more, and along c, the hardest, 0.1386. The barrier between the first two is K = 0.056 MJ/m³, to within about 0.047 from the k-points and how they are summed. K is too near its error, so which direction is easier isn't settled.", "In meV per magnetic atom, the energy along a less that along b is made of +0.0164 from spin–orbit coupling in second variation with smearing, −0.0062 from removing the smearing and +0.0087 from the dipolar fields between the atoms (without a sample's shape). Half the change in each element's spin–orbit energy is Y −0.0165, Fe +0.0339, Si +0.0006. That splits what two elements cause together equally between them, and would add up to the first part if second order were exact.", "Orbital moments are means over a site's atoms, projected on orthogonalised (Löwdin) atomic orbitals, in second variation, and positive where parallel to the atom's spin.", "The elements' parts nearly cancel, so second variation may be far off a self-consistent result.", "The dipolar part is summed over the spin density of the run without spin–orbit coupling. It leaves out each atom's field on itself, taking an atom to be all the points that lie nearest to it. With touching spheres as the atoms, it would be +0.0095 meV per magnetic atom, in place of +0.0087.", "In its projected form, r²SCAN sees the spin density only along the direction that is being tested, so a tilt of the spins away from that direction has no exchange field. Symmetry lets the spins cant when they lie along some of these directions. The projected form leaves out the energy of that canting, which can exceed the whole anisotropy, and reverse its sign.", "The finest k-mesh has 2,000 points. The directions' energies are summed on it by tetrahedra, which have no smearing but converge more slowly with the k-mesh. The density, the spin and orbital moments and the elements' shares have a Gaussian smearing of 0.1 eV. The PAW data and the cutoff, of 561 eV, are the defaults of the DFT code.", "The remaining notes are on the crystal's structure and ground state.", "Another structure of this formula, one built by analogy with a form of TbFeSi, in space group P4/nmm, lies 24 meV per atom below the crystal."]}, "run_times": {"this_property": ["r²SCAN single point (12 atoms, 250 k-points, spin-polarised): 43 s on 8 vCPUs (Intel Xeon).", "NumPy and SciPy, dipolar sum over the spin density: 6 s on 8 vCPUs (Intel Xeon).", "r²SCAN single point with force-theorem magnetic anisotropy, continued from the converged state (12 atoms, 250 k-points, 2,000-point k-mesh for the non-self-consistent bands, spin-polarised): 6.2 min on 8 vCPUs (Intel Xeon).", "Together these used 56 vCPU-minutes."]}}